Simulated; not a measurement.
{"formula": "HgNiPaSe3", "space_group": "P-1", "property": "altermagnetism and spin splitting", "method": {"name": "r²SCAN+rVV10", "program": "dft", "known_error": "Its classing of a given order agreed with a second analysis for all 137 antiferromagnets in our tests, so it is as sure as the calculated order and structure."}, "notes": ["The values leave out spin–orbit coupling.", "The remaining notes are on the crystal's structure and ground state.", "Few compounds of Pa have been made, so a missing competing phase is likelier than usual.", "r²SCAN's large moments can open a gap in a chalcogenide or pnictide of Fe, Co or Ni that is really a metal, as FeSe is, though a real gap may also be over twice as wide.", "r²SCAN+rVV10 can choose the wrong magnetic order, or give one to a crystal that really has none."], "caution": "The crystal's structure or ground state is in some doubt; see the notes after the results.", "structure": {"cell": {"a": 3.97, "b": 9.58, "c": 9.731, "alpha": 65.58, "beta": 89.46, "gamma": 89.69}, "sites": [["Hg", "2i", 0.2402, 0.2374, 0.2881], ["Ni", "2i", 0.2223, 0.5843, 0.4192], ["Pa", "2i", 0.2523, 0.1713, 0.811], ["Se", "2i", 0.2454, 0.8525, 0.3739], ["Se", "2i", 0.2521, 0.8438, 0.9742], ["Se", "2i", 0.2673, 0.4818, 0.6869]], "relaxed_in": "r²SCAN+rVV10", "starting_structure": "a calculated one from the Alexandria database"}, "values": {"is_altermagnet": false, "largest_spin_moment_within_a_sphere_μB": 0.75}, "ground_state": {"method": "r²SCAN+rVV10", "program": "dft", "energy_above_hull_meV_per_atom": 103, "magnetic_order": "antiferromagnetic"}, "notes_on_the_results": {"notes": ["In the calculated order, spins are parallel out to 2.47 Å, and opposed in all of the Ni–Ni pairs at 2.81 Å and in all at 3.97 Å. The real crystal's pattern can be another.", "It isn't an altermagnet, since a translation takes one spin's atoms to the other's, which makes the two spins' bands the same at every k-point. None of the orders that were searched is one.", "The remaining notes are on the crystal's structure and ground state.", "The crystal's relaxation began in space group P2_1/m with 12 atoms in the primitive cell, and didn't keep that symmetry.", "Against the structure on which the magnetic orders were first compared, the lowest one's relaxation strains the crystal by up to 1.6% and shifts atoms by up to 0.11 Å.", "The ground state's band edges weren't searched for again with spin–orbit coupling, so its gap with that may be too wide."]}}